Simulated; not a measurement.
{"formula": "LiZnAlF6", "space_group": "P-31c", "property": "effective masses", "method": {"name": "r²SCAN without spin–orbit coupling or phonons, as the bare bands' conductivity masses, averaged over each edge's carriers at 300 K", "program": "The DFT code and BoltzTraP2 26.3.1", "known_error": "We have no test on bands as narrow as its holes', whose masses depend strongly on the functional, and whose real carriers often hop as small polarons, while in our tests the electrons' masses of 12 semiconductors were 8% off HSE06's."}, "notes": ["A carrier's mass is the harmonic mean over directions.", "The distance to the next band is the least at one k-point, among the states within 0.1 eV of the edge.", "The remaining notes are on the crystal's structure and ground state.", "The gap of a halide in r²SCAN is typically 25 to 35% too narrow, by our tests."], "values": {"electron_mass_mₑ": 0.63, "electron_masses_by_direction_mₑ": {"in the ab plane": 0.6, "along c": 0.7}, "electron_density_of_states_mass_mₑ": 0.62, "effective_density_of_conduction_states_at_300_K_per_cm3": 1.2e+19, "conduction_bottom_at": "Γ", "distance_to_the_next_conduction_band_eV": 1.18, "hole_mass_mₑ": 15, "hole_masses_by_direction_mₑ": {"in the ab plane": 12, "along c": 23}, "hole_density_of_states_mass_mₑ": 20, "effective_density_of_valence_states_at_300_K_per_cm3": 2.2e+21, "valence_top_at": "Γ", "distance_to_the_next_valence_band_eV": 0.0}, "structure": {"cell": {"a": 5.014, "c": 8.732}, "sites": [["Li", "2b", 0, 0, 0], ["Zn", "2c", "1/3", "2/3", 0.25], ["Al", "2d", "2/3", "1/3", 0.25], ["F", "12i", 0.0325, 0.367, 0.6343]], "relaxed_in": "r²SCAN", "starting_structure": "a calculated one from the Alexandria database"}, "ground_state": {"method": "r²SCAN", "program": "dft", "energy_above_hull_meV_per_atom": 45, "magnetic_order": "none"}, "notes_on_the_results": {"notes": ["Two bands meet at the valence top, to within 5 meV.", "The remaining notes are on the crystal's structure and ground state.", "The crystal lies 45 meV per atom above another structure of this formula, one built by analogy with a form of LiMgAlF₆, in space group P321."]}, "run_times": {"this_property": ["r²SCAN single point with band energies, 2 runs (18 atoms, 75 k-points): 13 s (bands at 40 k-points) and 14 s (bands at 29 k-points) on 4 vCPUs (Intel Xeon).", "r²SCAN single point with band energies, 3 runs (18 atoms, 75 k-points): from 3 s (bands at 71 k-points) to 17 s (bands at 320 k-points) on 16 vCPUs, summing to 29 s.", "BoltzTraP2, band interpolation and Boltzmann transport (18 atoms, 5 bands, 116 irreducible k-points): 3 s on 4 vCPUs (AMD EPYC).", "Together these used 9.7 vCPU-minutes."]}}